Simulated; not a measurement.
{"formula": "Ca3NiAl3Si2", "space_group": "P-62m", "property": "electric field gradients and quadrupole couplings", "method": {"name": "r²SCAN", "program": "our DFT code", "known_error": "In our tests on 74 crystals, 83 quadrupole couplings of various elements lay typically 10% from the measured ones, and within 25% four times in five, though small ones can be far off."}, "notes": ["The gradients are for atoms at rest. Vzz is the tensor's principal value of largest size. A coupling is the size of eQVzz/h, for the isotope's tabulated quadrupole moment Q (Stone, IAEA, INDC(NDS)-0833, 2021).", "The gradient at Ni is less sure than the known error says. In our repeats of gradients over 0.3 × 10²¹ V/m² that passed our other checks, our DFT code's and VASP's sizes differed by over a quarter at 17 of 48 sites of Ni and 12 of 44 of Ir, against 4% of all others."], "caution": "Some of these results are doubtful; see the notes after them.", "values": {"sites": {"Ca": {"Vzz_1e21_V_per_m2": -0.74, "asymmetry": 0.29, "isotope": "43Ca", "quadrupole_coupling_size_MHz": 0.731, "highest_NQR_line_MHz": 0.155}, "Ni": {"Vzz_1e21_V_per_m2": 3.3, "asymmetry": 0.0, "isotope": "61Ni", "quadrupole_coupling_size_MHz": 12.9, "highest_NQR_line_MHz": 6.47}, "Al": {"Vzz_1e21_V_per_m2": -1.57, "asymmetry": 0.23, "Vzz_axis": "along c", "isotope": "27Al", "quadrupole_coupling_size_MHz": 5.57, "highest_NQR_line_MHz": 1.65}, "Si": {"Vzz_1e21_V_per_m2": -5.41, "asymmetry": 0.0}}}, "structure": {"cell": {"a": 6.85, "c": 4.319}, "sites": [["Ca", "3f", 0.4167, 0, 0], ["Ni", "1a", 0, 0, 0], ["Al", "3g", 0.7684, 0, 0.5], ["Si", "2d", "1/3", "2/3", 0.5]], "relaxed_in": "r²SCAN", "starting_structure": "a calculated one from the Alexandria database"}, "ground_state": {"method": "r²SCAN", "program": "our DFT code", "energy_above_hull_meV_per_atom": 68, "magnetic_order": "none"}, "notes_on_the_results": {"notes": ["By Löwdin's projections, Al's p orbital along the axis of Vzz holds 0.94 electrons, and the two across it 0.70 each on average. These counts move charge from anions to cations, so they compare only between sites with like neighbours, and to about 0.03 electron. In our tests such counts followed large changes of a gradient, but not always those of about 10%.", "At Ca, Ni and Si, a coarser mesh of k-points may change the gradient by up to a quarter, or by 0.04 × 10²¹ V/m² where it is small."]}, "run_times": {"this_property": ["Our DFT code, r²SCAN single point with electric field gradients (9 atoms, 2,736 k-points): 13 s on 16 vCPUs (AMD EPYC).", "Our DFT code, r²SCAN single point with electric field gradients (9 atoms, 1,500 k-points): 26 s on 4 vCPUs (AMD EPYC).", "Our DFT code, r²SCAN single point (9 atoms, 588 k-points): 23 s on 4 vCPUs (AMD EPYC).", "Together these used 6.7 vCPU-minutes."]}}